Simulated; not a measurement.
{"material": "amorphous Zr₀.₉Hf₀.₁O₂ on SiGe", "family": "amorphous insulators on silicon, germanium and other cubic channels", "design": {"channel": "SiGe", "host": "Zr", "guest": "Hf", "share": 0.1, "nitrogen": 0}, "what": "one periodic stack of amorphous Zr₀.₉Hf₀.₁O₂ and SiGe(001), with two interfaces", "formula": "Hf4Zr35Ge44O94Si44", "method": "A stack is periodic, with two abrupt interfaces on SiGe(001), and has no native oxide, interlayer, hydrogen or fixed charge. The insulator has just enough extra anions to take the electrons of the faces' cut bonds. The channel is an unstrained, ordered cell of eight atoms, and not a random alloy. The insulator was melted and quenched between the faces by the learned potential PET-MAD, with every mass set to 25 u, under restraints that keep the channel whole, its back bonds free of anions, the anions apart and the film unpolarised. Then r²SCAN relaxed it for up to about eight steps at one k-point, with the channel's inner planes held, and lined up the two sides by the potentials at their atoms. The insulator's edges are medians over 6 cells of the glass alone, which PET-MAD quenched and r²SCAN relaxed. They are from PBE0 with 1/ε∞ of exact exchange, in one snapshot of PET-MAD's zero-point and 300 K vibrations. The channel's edges are HSE06's at r²SCAN's lattice, with the valence edge raised as spin–orbit coupling raises r²SCAN's. The code is our DFT code, but for the channel's lattice and spin–orbit shift and the glass's ε∞, which are VASP's.", "check_against_measurements": {"summary": "This method failed its check, against internal photoemission from one group on 12 channels and photoemission from seven groups on silicon. Between channels, a change in the insulator's conduction edge over the channel's valence edge was 0.68 eV off (root mean square), where 0.5 was allowed and predicting no change gives 0.70. A change of insulator was 0.69 eV off for electrons, against 0.64, and 0.87 for holes, against 0.92. Without silica, both were about twice as far off as predicting no change. Against internal photoemission, the conduction edges of insulators other than silica lay 0.5 eV too low on silicon, on average, and 0.5 eV too high on germanium. Barriers for holes were 0.7 eV too high on average, and Al₂O₃'s and HfO₂'s on silicon 0.9 to 2.3 eV too high. Nine of the alloy channels weren't compared, SiGe among them. The channel's gap, which the barrier for electrons subtracts, is unchecked, as are the density, the permittivity and the bonds.", "properties": {}}, "caveats": ["The potential feels no long-range field, and it sets where the ions near the interface end up, and so the interface's dipole. Melting eight pairs again in r²SCAN moved their mean barriers by up to 0.7 eV, and the standard errors leave that out.", "A stack has a gap if r²SCAN gives it over 0.3 eV at its one k-point. The others are averaged in, and the mean is unsound if they are the majority.", "By our own rule, a cell is partly crystallised if its cations' strongest Bragg peak is over half a perfect crystal's. Glassy ones have 0.15 to 0.4 of it, and some lie between.", "The hybrid's gaps of these glasses can miss those of real films by about 2 eV either way. Silica's is 9.9 eV against a measured 8.9 (Afanas'ev and Stesmans, 2000)."], "this_stack": {"electron_barrier_ev": 1.602, "hole_barrier_ev": 3.093, "r2scan_gap_at_one_k_point_ev": 0.643}, "mean_of_all_stacks": {"electron_barrier_ev": 1.624, "hole_barrier_ev": 3.071, "percent_with_a_gap": 100.0}, "partly_crystallised": false, "strongest_bragg_peak_of_the_cations": 0.406, "mean_atom_of_the_channel_faces": {"bonds_to_insulator_anions": 2.0, "bonds_to_insulator_cations": 0.0, "bonds_along_the_face": 0.0, "share_with_under_four_bonds": 0.125}, "largest_force_left_ev_angstrom": 0.08, "quench_ps": 13.8, "structure_from_learned_potential": {"lattice_angstrom": [[11.106, 0.0, 0.0], [0.0, 11.106, 0.0], [0.0, 0.0, 30.776]], "sites_fractional": [["Si", 0.0315, 0.0302, 0.4534], ["Ge", 0.2463, 0.2388, 0.4498], ["Si", 0.984, 0.4766, 0.4483], ["Ge", 0.2647, 0.756, 0.4544], ["Si", 0.473, 0.9753, 0.4529], ["Ge", 0.7797, 0.2651, 0.4491], ["Si", 0.523, 0.5229, 0.4557], ["Ge", 0.7374, 0.7393, 0.4505], ["Si", 0.1235, 0.3735, 0.4047], ["Ge", 0.3858, 0.1219, 0.406], ["Si", 0.1187, 0.8724, 0.4105], ["Ge", 0.3837, 0.622, 0.4072], ["Si", 0.6194, 0.3739, 0.4105], ["Ge", 0.89, 0.123, 0.404], ["Si", 0.6162, 0.8763, 0.4068], ["Ge", 0.8803, 0.6223, 0.4056], ["Si", 0.0062, 0.2505, 0.359], ["Ge", 0.2461, 0.9985, 0.363], ["Si", 0.0033, 0.7509, 0.3622], ["Ge", 0.2491, 0.5022, 0.362], ["Si", 0.5051, 0.2507, 0.3622], ["Ge", 0.7473, 0.0008, 0.3627], ["Si", 0.5024, 0.749, 0.3608], ["Ge", 0.743, 0.4983, 0.3623], ["Si", 0.1223, 0.125, 0.3158], ["Ge", 0.3778, 0.375, 0.3158], ["Si", 0.1223, 0.625, 0.3158], ["Ge", 0.3778, 0.875, 0.3158], ["Si", 0.6223, 0.125, 0.3158], ["Ge", 0.8778, 0.375, 0.3158], ["Si", 0.6223, 0.625, 0.3158], ["Ge", 0.8778, 0.875, 0.3158], ["Si", 0.0027, 0.0, 0.2707], ["Ge", 0.2472, 0.25, 0.2707], ["Si", 0.0027, 0.5, 0.2707], ["Ge", 0.2472, 0.75, 0.2707], ["Si", 0.5027, 0.0, 0.2707], ["Ge", 0.7472, 0.25, 0.2707], ["Si", 0.5027, 0.5, 0.2707], ["Ge", 0.7472, 0.75, 0.2707], ["Si", 0.1223, 0.375, 0.2255], ["Ge", 0.3778, 0.125, 0.2255], ["Si", 0.1223, 0.875, 0.2255], ["Ge", 0.3778, 0.625, 0.2255], ["Si", 0.6223, 0.375, 0.2255], ["Ge", 0.8778, 0.125, 0.2255], ["Si", 0.6223, 0.875, 0.2255], ["Ge", 0.8778, 0.625, 0.2255], ["Si", 0.0027, 0.25, 0.1804], ["Ge", 0.2472, 0.0, 0.1804], ["Si", 0.0027, 0.75, 0.1804], ["Ge", 0.2472, 0.5, 0.1804], ["Si", 0.5027, 0.25, 0.1804], ["Ge", 0.7472, 0.0, 0.1804], ["Si", 0.5027, 0.75, 0.1804], ["Ge", 0.7472, 0.5, 0.1804], ["Si", 0.1223, 0.125, 0.1353], ["Ge", 0.3778, 0.375, 0.1353], ["Si", 0.1223, 0.625, 0.1353], ["Ge", 0.3778, 0.875, 0.1353], ["Si", 0.6223, 0.125, 0.1353], ["Ge", 0.8778, 0.375, 0.1353], ["Si", 0.6223, 0.625, 0.1353], ["Ge", 0.8778, 0.875, 0.1353], ["Si", 0.0014, 0.0021, 0.0934], ["Ge", 0.2433, 0.2541, 0.0925], ["Si", 0.0034, 0.5, 0.0883], ["Ge", 0.2476, 0.7484, 0.0891], ["Si", 0.5053, 0.9968, 0.0877], ["Ge", 0.741, 0.2568, 0.0871], ["Si", 0.504, 0.5013, 0.0883], ["Ge", 0.7441, 0.7464, 0.0871], ["Si", 0.1313, 0.3799, 0.044], ["Ge", 0.3805, 0.1389, 0.0502], ["Si", 0.1166, 0.8796, 0.0489], ["Ge", 0.3538, 0.6005, 0.0445], ["Si", 0.6258, 0.3936, 0.0386], ["Ge", 0.8847, 0.1269, 0.0486], ["Si", 0.6143, 0.8619, 0.0383], ["Ge", 0.8838, 0.628, 0.042], ["Si", 0.0247, 0.2304, 0.0025], ["Ge", 0.2339, 0.0239, 0.0088], ["Si", 0.9844, 0.7832, 0.0008], ["Ge", 0.2508, 0.4835, 0.9849], ["Si", 0.4711, 0.2835, 0.0022], ["Ge", 0.7751, 0.9843, 0.0027], ["Si", 0.5649, 0.7586, 0.9682], ["Ge", 0.7719, 0.5369, 0.9771], ["O", 0.0226, 0.8831, 0.8049], ["Zr", 0.568, 0.9349, 0.5534], ["O", 0.484, 0.7067, 0.7614], ["O", 0.8859, 0.8786, 0.9816], ["O", 0.4749, 0.4707, 0.7701], ["O", 0.2177, 0.9532, 0.7522], ["O", 0.987, 0.5556, 0.7917], ["O", 0.5289, 0.9837, 0.7746], ["O", 0.9063, 0.9552, 0.6261], ["O", 0.2344, 0.476, 0.7597], ["O", 0.822, 0.8582, 0.854], ["O", 0.8836, 0.3819, 0.4652], ["Zr", 0.0488, 0.4385, 0.7526], ["O", 0.2122, 0.4348, 0.664], ["O", 0.0376, 0.444, 0.5739], ["O", 0.7359, 0.0692, 0.9537], ["O", 0.4649, 0.2484, 0.824], ["Zr", 0.6415, 0.2755, 0.8307], ["O", 0.1068, 0.624, 0.6288], ["Zr", 0.9052, 0.7195, 0.8073], ["Zr", 0.2547, 0.2514, 0.6695], ["O", 0.6646, 0.073, 0.6121], ["O", 0.0164, 0.7103, 0.8633], ["Zr", 0.1107, 0.5849, 0.5458], ["O", 0.995, 0.1378, 0.8107], ["O", 0.5781, 0.7488, 0.8503], ["O", 0.8499, 0.3938, 0.638], ["Zr", 0.1683, 0.8281, 0.8497], ["Zr", 0.5473, 0.0604, 0.9235], ["Zr", 0.1545, 0.1105, 0.7734], ["O", 0.6931, 0.5378, 0.7477], ["Zr", 0.3141, 0.9423, 0.6386], ["Zr", 0.7788, 0.2374, 0.6357], ["O", 0.447, 0.5535, 0.6795], ["O", 0.3515, 0.8711, 0.8539], ["Hf", 0.8174, 0.4887, 0.8793], ["O", 0.0829, 0.9492, 0.8907], ["O", 0.3579, 0.1366, 0.7682], ["O", 0.0069, 0.4589, 0.878], ["O", 0.7426, 0.9367, 0.5421], ["O", 0.5659, 0.8823, 0.9392], ["Zr", 0.8544, 0.1556, 0.7567], ["O", 0.6662, 0.7658, 0.6883], ["O", 0.7789, 0.6159, 0.8361], ["O", 0.4583, 0.4961, 0.5023], ["O", 0.6317, 0.6188, 0.4612], ["O", 0.9292, 0.1383, 0.8935], ["Zr", 0.388, 0.3583, 0.5495], ["O", 0.9665, 0.0022, 0.4987], ["O", 0.1683, 0.301, 0.8111], ["Zr", 0.0255, 0.4316, 0.6369], ["O", 0.8605, 0.7342, 0.6494], ["O", 0.5386, 0.2711, 0.565], ["Zr", 0.4104, 0.6477, 0.5489], ["Zr", 0.817, 0.6328, 0.7011], ["O", 0.7806, 0.0539, 0.8073], ["O", 0.5616, 0.0053, 0.8589], ["O", 0.7076, 0.7755, 0.7773], ["O", 0.9692, 0.5162, 0.6996], ["O", 0.0075, 0.7251, 0.5581], ["O", 0.5454, 0.5639, 0.5816], ["Zr", 0.2084, 0.0795, 0.9102], ["O", 0.6763, 0.5372, 0.6658], ["Zr", 0.9345, 0.9994, 0.851], ["O", 0.3601, 0.8859, 0.4602], ["Zr", 0.0139, 0.0664, 0.665], ["O", 0.5012, 0.7889, 0.5292], ["O", 0.8416, 0.1434, 0.6861], ["O", 0.6596, 0.2291, 0.7604], ["O", 0.1372, 0.1262, 0.4632], ["O", 0.5234, 0.1857, 0.9688], ["O", 0.6439, 0.1979, 0.8901], ["Zr", 0.8438, 0.0776, 0.5381], ["O", 0.2301, 0.6891, 0.7126], ["O", 0.1878, 0.8641, 0.6049], ["O", 0.1229, 0.1311, 0.9815], ["Zr", 0.4028, 0.0531, 0.8286], ["Zr", 0.6687, 0.8978, 0.8235], ["Hf", 0.5037, 0.1733, 0.6178], ["Zr", 0.1092, 0.8205, 0.7382], ["O", 0.6324, 0.0021, 0.6981], ["O", 0.2558, 0.6942, 0.5082], ["O", 0.4146, 0.8535, 0.684], ["O", 0.6048, 0.2699, 0.666], ["O", 0.0643, 0.2555, 0.6551], ["O", 0.4071, 0.5991, 0.8345], ["O", 0.5276, 0.0265, 0.4971], ["Zr", 0.3274, 0.6239, 0.7738], ["O", 0.152, 0.2445, 0.9013], ["O", 0.8887, 0.1749, 0.5898], ["O", 0.4094, 0.1123, 0.6734], ["O", 0.934, 0.2857, 0.9667], ["O", 0.1949, 0.0782, 0.6525], ["O", 0.0676, 0.7208, 0.9646], ["Zr", 0.5449, 0.8472, 0.7269], ["O", 0.0748, 0.8832, 0.6788], ["O", 0.4519, 0.6864, 0.947], ["O", 0.3005, 0.2839, 0.5014], ["O", 0.2185, 0.0548, 0.836], ["Zr", 0.8, 0.2284, 0.9257], ["O", 0.1953, 0.7291, 0.7943], ["Zr", 0.6037, 0.6045, 0.8046], ["O", 0.7613, 0.1884, 0.4983], ["Zr", 0.7317, 0.9119, 0.647], ["O", 0.2311, 0.6925, 0.8911], ["O", 0.6774, 0.6658, 0.965], ["O", 0.638, 0.4473, 0.8432], ["Zr", 0.4183, 0.7212, 0.8832], ["O", 0.9188, 0.3155, 0.7628], ["O", 0.4253, 0.3062, 0.7172], ["Zr", 0.5681, 0.4414, 0.7094], ["Zr", 0.0362, 0.285, 0.8569], ["O", 0.3843, 0.107, 0.8937], ["O", 0.6193, 0.8224, 0.6091], ["O", 0.2851, 0.5104, 0.5661], ["Zr", 0.5621, 0.6545, 0.6353], ["O", 0.8847, 0.5834, 0.9322], ["O", 0.007, 0.0649, 0.7319], ["O", 0.4304, 0.012, 0.5936], ["O", 0.3694, 0.3672, 0.9796], ["Hf", 0.2714, 0.6048, 0.6576], ["Zr", 0.0215, 0.7914, 0.6172], ["Zr", 0.3407, 0.3285, 0.7773], ["O", 0.3448, 0.2764, 0.61], ["O", 0.8306, 0.3144, 0.8596], ["Hf", 0.5211, 0.1359, 0.7268], ["O", 0.2908, 0.9802, 0.958], ["O", 0.1879, 0.2558, 0.7324], ["Zr", 0.0694, 0.612, 0.913], ["O", 0.7374, 0.4155, 0.935], ["O", 0.3782, 0.7022, 0.6143], ["O", 0.9308, 0.7421, 0.741], ["O", 0.0601, 0.5416, 0.4854]]}, "structure_after_r2scan": {"lattice_angstrom": [[11.106, 0.0, 0.0], [0.0, 11.106, 0.0], [0.0, 0.0, 30.776]], "sites_fractional": [["Si", 0.0299, 0.0237, 0.4548], ["Ge", 0.238, 0.2337, 0.4475], ["Si", 0.9873, 0.4762, 0.4498], ["Ge", 0.2697, 0.7572, 0.4536], ["Si", 0.4651, 0.9824, 0.4513], ["Ge", 0.7863, 0.2635, 0.4556], ["Si", 0.526, 0.5147, 0.4534], ["Ge", 0.7227, 0.7221, 0.4369], ["Si", 0.1207, 0.3716, 0.4049], ["Ge", 0.3807, 0.1248, 0.4037], ["Si", 0.1187, 0.868, 0.4118], ["Ge", 0.3844, 0.6197, 0.4074], ["Si", 0.6254, 0.3642, 0.4126], ["Ge", 0.8888, 0.1227, 0.4072], ["Si", 0.6103, 0.8815, 0.4063], ["Ge", 0.8871, 0.6176, 0.4042], ["Si", 0.0031, 0.2482, 0.3596], ["Ge", 0.2427, 0.9957, 0.3625], ["Si", 0.004, 0.7525, 0.3614], ["Ge", 0.248, 0.5, 0.3617], ["Si", 0.5057, 0.2512, 0.3616], ["Ge", 0.7485, 0.002, 0.3628], ["Si", 0.5007, 0.7467, 0.3603], ["Ge", 0.7404, 0.4941, 0.3625], ["Si", 0.1223, 0.125, 0.3158], ["Ge", 0.3778, 0.375, 0.3158], ["Si", 0.1223, 0.625, 0.3158], ["Ge", 0.3778, 0.875, 0.3158], ["Si", 0.6223, 0.125, 0.3158], ["Ge", 0.8778, 0.375, 0.3158], ["Si", 0.6223, 0.625, 0.3158], ["Ge", 0.8778, 0.875, 0.3158], ["Si", 0.0027, 0.0, 0.2707], ["Ge", 0.2472, 0.25, 0.2707], ["Si", 0.0027, 0.5, 0.2707], ["Ge", 0.2472, 0.75, 0.2707], ["Si", 0.5027, 0.0, 0.2707], ["Ge", 0.7472, 0.25, 0.2707], ["Si", 0.5027, 0.5, 0.2707], ["Ge", 0.7472, 0.75, 0.2707], ["Si", 0.1223, 0.375, 0.2255], ["Ge", 0.3778, 0.125, 0.2255], ["Si", 0.1223, 0.875, 0.2255], ["Ge", 0.3778, 0.625, 0.2255], ["Si", 0.6223, 0.375, 0.2255], ["Ge", 0.8778, 0.125, 0.2255], ["Si", 0.6223, 0.875, 0.2255], ["Ge", 0.8778, 0.625, 0.2255], ["Si", 0.0027, 0.25, 0.1804], ["Ge", 0.2472, 0.0, 0.1804], ["Si", 0.0027, 0.75, 0.1804], ["Ge", 0.2472, 0.5, 0.1804], ["Si", 0.5027, 0.25, 0.1804], ["Ge", 0.7472, 0.0, 0.1804], ["Si", 0.5027, 0.75, 0.1804], ["Ge", 0.7472, 0.5, 0.1804], ["Si", 0.1223, 0.125, 0.1353], ["Ge", 0.3778, 0.375, 0.1353], ["Si", 0.1223, 0.625, 0.1353], ["Ge", 0.3778, 0.875, 0.1353], ["Si", 0.6223, 0.125, 0.1353], ["Ge", 0.8778, 0.375, 0.1353], ["Si", 0.6223, 0.625, 0.1353], ["Ge", 0.8778, 0.875, 0.1353], ["Si", 0.0017, 0.0016, 0.0932], ["Ge", 0.2428, 0.255, 0.0932], ["Si", 0.0023, 0.5018, 0.088], ["Ge", 0.2467, 0.7495, 0.0895], ["Si", 0.5058, 0.9975, 0.0882], ["Ge", 0.7413, 0.258, 0.0872], ["Si", 0.5075, 0.4986, 0.0879], ["Ge", 0.745, 0.747, 0.0859], ["Si", 0.1332, 0.3834, 0.045], ["Ge", 0.3841, 0.142, 0.0514], ["Si", 0.1196, 0.8813, 0.048], ["Ge", 0.3433, 0.5893, 0.0479], ["Si", 0.6323, 0.3958, 0.0366], ["Ge", 0.8879, 0.1306, 0.0483], ["Si", 0.6186, 0.8691, 0.0371], ["Ge", 0.8905, 0.6338, 0.0395], ["Si", 0.0303, 0.234, 0.0028], ["Ge", 0.2412, 0.026, 0.0113], ["Si", 0.9904, 0.7901, 0.9983], ["Ge", 0.258, 0.4858, 0.9848], ["Si", 0.4747, 0.2837, 0.0039], ["Ge", 0.7796, 0.9908, 0.0017], ["Si", 0.5728, 0.7693, 0.9665], ["Ge", 0.7825, 0.5481, 0.9735], ["O", 0.0363, 0.8902, 0.7927], ["Zr", 0.558, 0.9441, 0.5493], ["O", 0.5068, 0.7159, 0.7565], ["O", 0.8903, 0.8858, 0.9805], ["O", 0.4887, 0.4827, 0.7685], ["O", 0.2268, 0.966, 0.7228], ["O", 0.0183, 0.5766, 0.7882], ["O", 0.5439, 0.9911, 0.7726], ["O", 0.8997, 0.9503, 0.61], ["O", 0.2535, 0.4882, 0.7573], ["O", 0.8407, 0.8673, 0.8491], ["O", 0.8832, 0.389, 0.4685], ["Zr", 0.0699, 0.4475, 0.752], ["O", 0.2241, 0.4486, 0.6584], ["O", 0.0457, 0.4483, 0.5688], ["O", 0.7402, 0.0799, 0.9532], ["O", 0.4732, 0.2559, 0.8223], ["Zr", 0.6504, 0.2836, 0.8297], ["O", 0.1184, 0.6204, 0.6184], ["Zr", 0.9159, 0.7285, 0.7999], ["Zr", 0.2506, 0.265, 0.6644], ["O", 0.6745, 0.0931, 0.6062], ["O", 0.0318, 0.7317, 0.8564], ["Zr", 0.1268, 0.5946, 0.5439], ["O", 0.021, 0.1444, 0.8055], ["O", 0.5952, 0.7552, 0.8482], ["O", 0.8555, 0.4149, 0.6402], ["Zr", 0.1891, 0.8406, 0.842], ["Zr", 0.5527, 0.0708, 0.9218], ["Zr", 0.1736, 0.1071, 0.7616], ["O", 0.7048, 0.5464, 0.744], ["Zr", 0.3274, 0.9534, 0.6519], ["Zr", 0.7806, 0.2599, 0.6338], ["O", 0.4455, 0.5737, 0.6798], ["O", 0.3723, 0.8802, 0.8542], ["Hf", 0.8257, 0.4978, 0.8758], ["O", 0.1055, 0.9669, 0.8836], ["O", 0.3709, 0.1434, 0.7648], ["O", 0.0143, 0.4715, 0.874], ["O", 0.7302, 0.9452, 0.5352], ["O", 0.5759, 0.8932, 0.9372], ["Zr", 0.8704, 0.1734, 0.7544], ["O", 0.7036, 0.7845, 0.6816], ["O", 0.7952, 0.6205, 0.8295], ["O", 0.4681, 0.4859, 0.5012], ["O", 0.6304, 0.6163, 0.464], ["O", 0.9314, 0.139, 0.8887], ["Zr", 0.3825, 0.3536, 0.5457], ["O", 0.9684, 0.998, 0.5014], ["O", 0.1818, 0.3228, 0.8094], ["Zr", 0.0356, 0.4473, 0.6319], ["O", 0.8953, 0.6889, 0.639], ["O", 0.5365, 0.2738, 0.5625], ["Zr", 0.436, 0.6434, 0.5448], ["Zr", 0.8334, 0.617, 0.6926], ["O", 0.8, 0.0641, 0.8038], ["O", 0.577, 0.0226, 0.8565], ["O", 0.7217, 0.7964, 0.7737], ["O", 0.9918, 0.5155, 0.6986], ["O", 0.0438, 0.7519, 0.5544], ["O", 0.5798, 0.5946, 0.5792], ["Zr", 0.2138, 0.0866, 0.9146], ["O", 0.6733, 0.5513, 0.6627], ["Zr", 0.9516, 0.0102, 0.8443], ["O", 0.353, 0.8939, 0.4604], ["Zr", 0.0074, 0.0867, 0.6545], ["O", 0.5015, 0.7973, 0.5238], ["O", 0.8388, 0.1597, 0.6832], ["O", 0.6718, 0.2362, 0.76], ["O", 0.1372, 0.1181, 0.4643], ["O", 0.5189, 0.1854, 0.9686], ["O", 0.6482, 0.2136, 0.8907], ["Zr", 0.8519, 0.066, 0.5444], ["O", 0.2224, 0.6907, 0.7089], ["O", 0.2093, 0.8244, 0.6366], ["O", 0.1316, 0.1366, 0.9822], ["Zr", 0.4148, 0.0598, 0.8251], ["Zr", 0.6818, 0.907, 0.824], ["Hf", 0.5046, 0.1797, 0.6158], ["Zr", 0.1076, 0.8275, 0.7279], ["O", 0.6367, 0.0182, 0.6938], ["O", 0.2694, 0.6908, 0.5066], ["O", 0.4523, 0.8439, 0.6809], ["O", 0.6077, 0.2796, 0.6623], ["O", 0.0699, 0.2738, 0.6534], ["O", 0.4175, 0.6156, 0.8284], ["O", 0.5159, 0.0416, 0.4951], ["Zr", 0.3444, 0.6406, 0.765], ["O", 0.1536, 0.2461, 0.8969], ["O", 0.9088, 0.174, 0.5983], ["O", 0.4091, 0.1237, 0.6741], ["O", 0.9425, 0.2851, 0.9653], ["O", 0.1885, 0.0846, 0.6443], ["O", 0.0716, 0.7338, 0.9598], ["Zr", 0.5866, 0.8553, 0.7264], ["O", 0.0193, 0.9052, 0.6762], ["O", 0.4603, 0.6963, 0.9453], ["O", 0.2922, 0.2815, 0.4988], ["O", 0.236, 0.0265, 0.8177], ["Zr", 0.8104, 0.2339, 0.9234], ["O", 0.2311, 0.7671, 0.7848], ["Zr", 0.615, 0.6106, 0.8011], ["O", 0.7824, 0.194, 0.5073], ["Zr", 0.7336, 0.9392, 0.6409], ["O", 0.2424, 0.7021, 0.8861], ["O", 0.6858, 0.6767, 0.9639], ["O", 0.6468, 0.4566, 0.8417], ["Zr", 0.43, 0.7268, 0.8803], ["O", 0.9326, 0.3325, 0.7671], ["O", 0.4425, 0.3169, 0.7172], ["Zr", 0.5683, 0.4586, 0.7068], ["Zr", 0.0458, 0.2961, 0.8513], ["O", 0.3824, 0.1083, 0.8903], ["O", 0.6242, 0.8436, 0.6058], ["O", 0.3009, 0.513, 0.5631], ["Zr", 0.5678, 0.6804, 0.6343], ["O", 0.8899, 0.5997, 0.9269], ["O", 0.0185, 0.099, 0.7239], ["O", 0.434, 0.0128, 0.5982], ["O", 0.3714, 0.3667, 0.9814], ["Hf", 0.2767, 0.6287, 0.6509], ["Zr", 0.0266, 0.7921, 0.616], ["Zr", 0.3522, 0.3395, 0.7759], ["O", 0.3446, 0.2758, 0.6067], ["O", 0.8389, 0.3218, 0.8575], ["Hf", 0.5325, 0.1488, 0.7255], ["O", 0.2977, 0.9843, 0.96], ["O", 0.2052, 0.269, 0.73], ["Zr", 0.075, 0.6316, 0.9064], ["O", 0.7507, 0.4239, 0.9328], ["O", 0.3939, 0.703, 0.6071], ["O", 0.9346, 0.7365, 0.7335], ["O", 0.0629, 0.551, 0.4845]]}, "definitions": "The barrier for holes is the channel's valence edge less the insulator's, and that for electrons is the insulator's conduction edge less the channel's. By our own rule, the glass's valence edge passes over one filled level for every 20 anions, which in oxides usually puts it 0.2 to 0.7 eV under the highest, and with nitrogen can put it further. Its conduction edge passes over up to as many empty levels that are spread over fewer than ten atoms.", "run_times": ["r²SCAN and HSE06 on the channel's crystal in our DFT code (8 atoms): 40 s on 16 vCPUs (AMD EPYC).", "melt, quench and vibrations of the glass with PET-MAD, 6 runs (99 atoms): 2,124 to 2,845 s each on 4 vCPUs (AMD EPYC).", "r²SCAN relaxation of the glass in our DFT code, 6 runs (99 atoms): 138 to 307 s each on 16 vCPUs (AMD EPYC).", "levels of the glass in our DFT code, once with HSE06 and twice with dielectric-dependent PBE0, 6 runs (99 atoms): 221 to 571 s each on 16 vCPUs (AMD EPYC, Intel Xeon).", "melt and quench of the insulator on the channel with PET-MAD, 10 runs (221 atoms): 584 to 1,356 s each on 16 vCPUs (AMD EPYC, Intel Xeon).", "r²SCAN relaxation of the stack in our DFT code, 10 runs (221 atoms): 217 to 751 s each on 16 vCPUs (AMD EPYC, Intel Xeon)."]}